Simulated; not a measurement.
{"formula": "Cs2CdBr2Cl2", "space_group": "I4/mmm", "property": "effective masses", "method": {"name": "r²SCAN+rVV10 without spin–orbit coupling or phonons, as the bare bands' conductivity masses, averaged over each edge's carriers at 300 K", "program": "The DFT code and BoltzTraP2 26.3.1", "known_error": "We have no test on bands as narrow as its holes', whose masses depend strongly on the functional, and whose real carriers often hop as small polarons, while in our tests the electrons' masses of 12 semiconductors were 8% off HSE06's."}, "notes": ["A carrier's mass is the harmonic mean over directions.", "The distance to the next band is the least at one k-point, among the states within 0.1 eV of the edge.", "Coordinates of k are in the reciprocal axes of the conventional cell.", "The remaining notes are on the crystal's structure and ground state.", "The gap of a halide in r²SCAN+rVV10 is typically 25 to 35% too narrow, by our tests."], "structure": {"cell": {"a": 5.288, "c": 17.422}, "sites": [["Cs", "4e", 0, 0, 0.3632], ["Cd", "2a", 0, 0, 0], ["Br", "4e", 0, 0, 0.1569], ["Cl", "4c", 0, 0.5, 0]], "relaxed_in": "r²SCAN+rVV10", "starting_structure": "a calculated one, made by putting other elements into a structure from the Materials Project or the Crystallography Open Database and relaxing it with the learned potential PET-OMat"}, "values": {"electron_mass_mₑ": 0.48, "electron_masses_by_direction_mₑ": {"in the ab plane": 0.43, "along c": 0.64}, "electron_density_of_states_mass_mₑ": 0.48, "effective_density_of_conduction_states_at_300_K_per_cm3": 8.3e+18, "conduction_bottom_at": "Γ", "distance_to_the_next_conduction_band_eV": 2.33, "hole_mass_mₑ": 3.7, "hole_masses_by_direction_mₑ": {"in the ab plane": 2.8, "along c": 11}, "hole_density_of_states_mass_mₑ": 7.4, "effective_density_of_valence_states_at_300_K_per_cm3": 5e+20, "valence_top_at": "zone-boundary point k = (0.5, 0.5, 0)", "distance_to_the_next_valence_band_eV": 0.05}, "ground_state": {"method": "r²SCAN+rVV10", "program": "dft", "energy_above_hull_meV_per_atom": 0, "magnetic_order": "none"}, "run_times": {"this_property": ["r²SCAN+rVV10 single point with band energies, 2 runs (7 atoms, 36 k-points): 8 s (bands at 16 k-points) and 9 s (bands at 30 k-points) on 4 vCPUs (AMD EPYC).", "r²SCAN+rVV10 single point with band energies, 4 runs (7 atoms, 36 k-points): from 6 s (bands at 184 k-points) to 10 s (bands at 320 k-points) on 16 vCPUs (AMD EPYC), summing to 32 s.", "BoltzTraP2, band interpolation and Boltzmann transport (7 atoms, 7 bands, 451 irreducible k-points): 21 s on 4 vCPUs (Intel Xeon).", "Together these used 11 vCPU-minutes."]}}